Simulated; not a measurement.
{"formula": "C5H5NICl", "space_group": "P2_1/m", "property": "effective masses", "method": {"name": "r²SCAN+rVV10 without spin–orbit coupling or phonons, as the bare bands' conductivity masses, averaged over each edge's carriers at 300 K", "program": "The DFT code and BoltzTraP2 26.3.1"}, "notes": ["A carrier's mass is the harmonic mean over directions.", "The distance to the next band is the least at one k-point, among the states within 0.1 eV of the edge.", "Spin–orbit coupling on its heavy atoms can change the masses markedly.", "Coordinates of k are in the reciprocal axes of the conventional cell.", "The remaining notes are on the crystal's structure and ground state.", "In a crystal of molecules, the gap in r²SCAN+rVV10 was typically 35 to 45% narrower than by G₀W₀ in our tests.", "With spin–orbit coupling a gap in r²SCAN+rVV10 is usually too narrow, so it needn't be nearer the real one than the gap without."], "values": {"electron_mass_mₑ": 4.7, "electron_masses_by_direction_mₑ": {"along b": 3.9, "along c": 3.9, "normal to the bc plane": 8.0}, "electron_density_of_states_mass_mₑ": 6.9, "effective_density_of_conduction_states_at_300_K_per_cm3": 4.5e+20, "conduction_bottom_at": "near k = (0, 0.33, 0)", "distance_to_the_next_conduction_band_eV": 0.0, "hole_mass_mₑ": 6.6, "hole_masses_by_direction_mₑ": {"at 14° from a": 3.8, "along b": 7.3, "at 14° from the normal to the ab plane": 19}, "hole_density_of_states_mass_mₑ": 7.4, "effective_density_of_valence_states_at_300_K_per_cm3": 5e+20, "valence_top_at": "zone-boundary point k = (0.5, 0, 0)", "distance_to_the_next_valence_band_eV": 0.0}, "structure": {"cell": {"a": 6.862, "b": 6.346, "c": 8.473, "beta": 102.84}, "sites": [["C", "2e", 0.0245, 0.25, 0.4434], ["C", "2e", 0.0438, 0.25, 0.167], ["C", "2e", 0.1409, 0.25, 0.328], ["C", "2e", 0.7288, 0.25, 0.2342], ["C", "2e", 0.8173, 0.25, 0.3971], ["H", "2e", 0.1002, 0.25, 0.5704], ["H", "2e", 0.3023, 0.25, 0.3626], ["H", "2e", 0.5696, 0.25, 0.1846], ["H", "2e", 0.7251, 0.25, 0.4858], ["H", "2e", 0.7691, 0.25, 0.0025], ["N", "2e", 0.8431, 0.25, 0.1249], ["I", "2e", 0.5308, 0.25, 0.7524], ["Cl", "2e", 0.1671, 0.25, 0.0127]], "relaxed_in": "r²SCAN+rVV10", "starting_structure": "a measured one from the Crystallography Open Database"}, "ground_state": {"method": "r²SCAN+rVV10", "program": "dft", "energy_above_hull_meV_per_atom": 253, "magnetic_order": "none"}, "notes_on_the_results": {"notes": ["The remaining notes are on the crystal's structure and ground state.", "Its volume ends 5% smaller than in the measured structure from which it began. The calculation leaves out thermal and zero-point expansion.", "Another structure of this formula, in space group P-1, made of separate C₅H₅NCl and I groups whose atoms are bonded differently, lies 9 meV per atom below the crystal."], "on_the_method": {"known_error": "We have no test on crystals of molecules or on bands as narrow as its electrons' and holes', whose masses depend strongly on the functional, and whose real carriers often hop as small polarons."}}, "run_times": {"this_property": ["r²SCAN+rVV10 single point with band energies, 6 runs (26 atoms, 30 k-points): from 8 s (bands at 223 k-points) to 35 s (bands at 320 k-points) on 16 vCPUs, summing to 2.1 min.", "r²SCAN+rVV10 single point with band energies (26 atoms, 30 k-points, bands at 1 k-point): 16 s on 4 vCPUs (Intel Xeon).", "BoltzTraP2, band interpolation and Boltzmann transport (26 atoms, 8 bands, 768 irreducible k-points): 22 s on 4 vCPUs (AMD EPYC).", "Together these used 36 vCPU-minutes."]}}